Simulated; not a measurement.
{"formula": "C5H9N3S", "space_group": "P-1", "property": "Bader charges", "method": {"name": "r²SCAN+rVV10, with Bader's analysis of the density", "program": "our DFT code", "known_error": "In our tests on over 100 crystals, our DFT code's and VASP's mean charges of an element differed by 0.01 e in the median, and by about 0.3 e at most, in perchlorates, where our DFT code's match a calculation with all the electrons."}, "notes": ["Sites are numbered by element in the order of the structure's list, and are given only where an element's atoms differ by 0.05 e or more.", "A Bader charge is not an oxidation state: in a salt it's usually smaller, and in an alloy it also counts how the atoms share the space.", "Our own script averages the atoms' charges, and gives any maximum of the density on a bond between two like atoms of a non-metal or metalloid to those atoms.", "The remaining notes are on the crystal's structure and ground state.", "In a crystal of molecules, the gap in r²SCAN+rVV10 was typically 35 to 45% narrower than by G₀W₀ in our tests."], "structure": {"cell": {"a": 5.831, "b": 7.729, "c": 8.888, "alpha": 107.53, "beta": 100.43, "gamma": 106.05}, "sites": [["C", "2i", 0.0025, 0.4197, 0.2826], ["C", "2i", 0.0974, 0.2537, 0.8975], ["C", "2i", 0.1442, 0.2251, 0.422], ["C", "2i", 0.1923, 0.3592, 0.3534], ["C", "2i", 0.3321, 0.1551, 0.4953], ["H", "2i", 0.0468, 0.8391, 0.5775], ["H", "2i", 0.1744, 0.9492, 0.0681], ["H", "2i", 0.1903, 0.6536, 0.7225], ["H", "2i", 0.2714, 0.7891, 0.1449], ["H", "2i", 0.2742, -0.0025, 0.4365], ["H", "2i", 0.3172, 0.4893, 0.8661], ["H", "2i", 0.3526, 0.1872, 0.627], ["H", "2i", 0.3796, 0.426, 0.3486], ["H", "2i", 0.5146, 0.2203, 0.4814], ["N", "2i", 0.058, 0.5564, 0.226], ["N", "2i", 0.135, 0.8391, 0.1107], ["N", "2i", 0.1371, 0.3988, 0.8393], ["S", "2i", 0.3434, 0.1954, 0.971]], "relaxed_in": "r²SCAN+rVV10", "starting_structure": "a measured one from the Crystallography Open Database"}, "values": {"mean_charges_e": {"C": 0.29, "H": 0.19, "N": -1.0, "S": -0.15}, "charges_of_unlike_sites_e": {"C1": 0.65, "C2": 0.89, "C3": -0.04, "C4": -0.02, "C5": -0.02, "H1": 0.04, "H2": 0.48, "H3": 0.06, "H4": 0.47, "H5": 0.03, "H6": 0.46, "H7": 0.04, "H8": 0.06, "H9": 0.02, "N1": -0.8, "N2": -1.31, "N3": -0.88}, "mean_basin_volumes_Å3": {"C": 9.7, "H": 5.7, "N": 14.0, "S": 32.2}}, "ground_state": {"method": "r²SCAN+rVV10", "program": "our DFT code", "energy_above_hull_meV_per_atom": 208, "magnetic_order": "none"}, "notes_on_the_results": {"notes": ["The remaining notes are on the crystal's structure and ground state.", "Its volume ends 8% smaller than in the measured structure from which it began. The calculation leaves out thermal and zero-point expansion.", "Another structure of this formula, a measured one (COD 2201354) in space group P2_1/c, made of separate C₅H₉N₃S molecules whose atoms are bonded differently, lies 31 meV per atom below the crystal."]}, "run_times": {"this_property": ["Our DFT code, r²SCAN+rVV10 single point with Bader charges (36 atoms, 128 k-points): 14 s on 16 vCPUs (AMD EPYC)."]}}